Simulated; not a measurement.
{"formula": "SrP", "space_group": "P-62m", "property": "electric field gradients and quadrupole couplings", "method": {"name": "r²SCAN+rVV10", "program": "dft", "known_error": "In our tests on 74 crystals, 83 quadrupole couplings of various elements lay typically 10% from the measured ones, and within 25% four times in five, though small ones can be far off."}, "notes": ["The gradients are for atoms at rest. Vzz is the tensor's principal value of largest size. A coupling is the size of eQVzz/h, for the isotope's tabulated quadrupole moment Q (Stone, IAEA, INDC(NDS)-0833, 2021). A site's number counts its element's sites in the structure's order."], "caution": "The crystal's structure or ground state is in some doubt; see the notes after the results.", "structure": {"cell": {"a": 8.045, "c": 6.022}, "sites": [["Sr", "3f", 0.305, 0, 0], ["Sr", "3g", 0.6399, 0, 0.5], ["P", "2e", 0, 0, 0.3132], ["P", "4h", "1/3", "2/3", 0.1921]], "relaxed_in": "r²SCAN+rVV10", "starting_structure": "a measured one from the Crystallography Open Database"}, "values": {"sites": {"Sr1": {"Vzz_1e21_V_per_m2": -2.17, "asymmetry": 0.12, "Vzz_axis": "along c", "isotope": "87Sr", "quadrupole_coupling_size_MHz": 16.0, "highest_NQR_line_MHz": 2.67}, "Sr2": {"Vzz_1e21_V_per_m2": -2.64, "asymmetry": 0.31, "Vzz_axis": "along c", "isotope": "87Sr", "quadrupole_coupling_size_MHz": 19.5, "highest_NQR_line_MHz": 3.22}, "P1": {"Vzz_1e21_V_per_m2": 10.9, "asymmetry": 0.0}, "P2": {"Vzz_1e21_V_per_m2": 12.3, "asymmetry": 0.0}}}, "ground_state": {"method": "r²SCAN+rVV10", "program": "dft", "energy_above_hull_meV_per_atom": 0, "magnetic_order": "none"}, "notes_on_the_results": {"notes": ["The remaining notes are on the crystal's structure and ground state.", "At its size, the gap in r²SCAN+rVV10 is typically 20 to 40% too narrow, by our tests, and can be under half the real one."]}, "run_times": {"this_property": ["r²SCAN+rVV10 single point with electric field gradients (12 atoms, 150 k-points): 11 s on 4 vCPUs (AMD EPYC)."]}}